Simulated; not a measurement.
{"formula": "Ga3AlN4", "space_group": "Pm", "property": "doping limits", "method": {"name": "r²SCAN supercells of the charged native defects, at one k-point, corrected for their size, and set against HSE06's band edges", "program": "VASP 6.6.1, with our DFT code for the band edges and the permittivity, and pydefect 0.10.1 for the correction", "known_error": "Where two crystals' limits differed by 0.75 eV or more, the one with the lower value had reached the higher measured carrier density in 26 of 26 p-type pairs, mostly against three oxides, and 36 of 47 n-type ones, and in wide gaps the limits can be too hopeful by 0.7 eV or more."}, "notes": ["The limits are from vacancies of Ga, Al and N; interstitial Ga, Al and N; the antisites N on Ga, N on Al, Ga on N, Al on N and Ga on Al. Of the sites of N, only three were calculated. Net charges are in brackets, with any spin. With its electrons paired, each is taken at its usual charges, or, if it has none, at growing charges of both signs, up to one that is too great for it, and beyond 4 only as far as its ions' full charges lead. Unpaired electrons are tried where one of those states has a level for them. A listed state needn't be the defect's stable one anywhere in the gap, and at a high charge may include carriers that the host traps beside it. The supercell has 64 atoms, and its images lie 9.8 Å apart. There, at one mean-value k-point, away from Γ, VASP relaxed 176 defect structures with PBEsol, and then, with r²SCAN, each defect's best at each charge that it held. A relaxation stops, often at its first step in the second functional, once it is predicted to gain under 4 meV more in the first or 8 meV in the second, and that gain is counted. One that runs out of steps may have up to 50 meV left. The size correction (after Kumagai and Oba) uses a static permittivity of 9.0 to 10.1 by axis.", "A limit is the Fermi level at which the first of these native defects costs nothing, and says nothing of whether a dopant dissolves or is shallow.", "The remaining notes are on the crystal's structure and ground state.", "The gap in r²SCAN is typically 20 to 30% too narrow, by our tests."], "caution": "Some of these results are doubtful; see the notes after them.", "values": {"host_band_gap_eV": 3.72, "p_type_limit_above_valence_band_eV": 0.29, "n_type_limit_below_conduction_band_eV": -0.85, "growth_for_these_limits": "the best for each doping"}, "structure": {"cell": {"a": 5.139, "b": 3.163, "c": 5.477, "beta": 90.04}, "sites": [["Ga", "1a", 0, 0, 0], ["Ga", "1a", 0.4994, 0, 0.6653], ["Ga", "1b", 0.0001, 0.5, 0.4964], ["Al", "1b", 0.4987, 0.5, 0.1642], ["N", "1a", 0.3819, 0, 0.0055], ["N", "1a", 0.879, 0, 0.6653], ["N", "1b", 0.3798, 0.5, 0.4909], ["N", "1b", 0.8675, 0.5, 0.1642]], "relaxed_in": "r²SCAN", "starting_structure": "a calculated one from the Materials Project"}, "ground_state": {"method": "r²SCAN", "program": "our DFT code", "energy_above_hull_meV_per_atom": 4, "magnetic_order": "none"}, "notes_on_the_results": {"notes": ["Aligned by the mean electrostatic potential, HSE06's valence-band top lies 0.58 eV below r²SCAN's, and its conduction-band bottom 0.26 eV above r²SCAN's, whose gap is 2.88 eV with the supercell's settings. The chemical potentials are bounded by the crystal's competing phases, calculated in our DFT code with r²SCAN at 0 K, and by N₂ at 1000 K and 1 bar, with free energies from CODATA and the NIST-JANAF tables. Any lower form of its own formula is ignored. These energies put the crystal 4 meV per atom above its competing phases of other formulas, which is within the functional's error, so it is taken as level with them, which narrows the chemical potentials' range or fixes them.", "p-type limit: 0.29 eV, counted from the valence-band top into the gap. With the Fermi level there, the N vacancy (3+) costs nothing. This is with chemical potentials, counted from the elements at 0 K, of −0.28 eV for Ga, −2.23 eV for Al and −1.03 eV for N, in equilibrium with N₂ gas at 1000 K and 1 bar, solid AlN from the Materials Project and solid GaN from the Materials Project.", "In that growth, with the Fermi level at the valence-band top, the formation energies, in the order in which the donors would pin it, are −0.86 eV for the N vacancy (3+), −0.52 eV for the N vacancy (2+, spin 1/2), −0.14 eV for the N vacancy (+), 0.13 eV for Ga on N (4+), 0.72 eV for interstitial Al (3+), 1.28 eV for Al on N (4+), 2.00 eV for Al on N (5+, spin 1/2), 1.32 eV for interstitial Ga (3+), 2.73 eV for Al on N (6+), 1.61 eV for Ga on N (3+, spin 1/2), 3.84 eV for Ga on N (6+), 3.28 eV for interstitial N (3+), 3.31 eV for Al on N (3+, spin 1/2), 3.36 eV for Ga on N (2+), 3.38 eV for interstitial N (2+, spin 1/2), 3.50 eV for interstitial Ga (2+, spin 1/2), 5.35 eV for Al on N (2+), 6.09 eV for N on Ga (2+), 6.40 eV for N on Al (2+), 3.59 eV for interstitial N (+, spin 1), 4.98 eV for Ga on N (+, spin 3/2), 5.56 eV for interstitial Ga (+), 6.94 eV for N on Ga (+, spin 1/2), 7.19 eV for N on Al (+, spin 1/2) and 7.46 eV for Al on N (+, spin 1/2). Where a defect costs more at a greater charge, by these energies it never takes that charge with the Fermi level in the gap. Around the N vacancy (3+), its 4 nearest Ga (at first 1.94 Å away) move about 0.4 Å outwards.", "n-type limit: −0.85 eV, counted from the conduction-band bottom into the gap, and so inside the band. Only with the Fermi level there would the Al vacancy (3−) and the Ga vacancy (3−) cost nothing. This is with chemical potentials, counted from the elements at 0 K, of 0.00 eV for Ga, −1.96 eV for Al and −1.31 eV for N, in equilibrium with elemental Ga, solid AlN from the Materials Project and solid GaN from the Materials Project.", "In that growth, with the Fermi level at the conduction-band bottom, the formation energies, in the order in which the acceptors would pin it, are 2.54 eV for the Al vacancy (3−), 2.55 eV for the Ga vacancy (3−), 4.13 eV for the N vacancy (3−), 3.20 eV for the N vacancy (2−, spin 1/2), 3.62 eV for the Ga vacancy (2−, spin 1/2), 3.83 eV for the Al vacancy (2−, spin 1/2), 11.89 eV for N on Ga (6−), 8.21 eV for N on Ga (4−), 6.36 eV for interstitial N (3−), 12.73 eV for N on Al (6−), 10.62 eV for N on Ga (5−, spin 1/2), 10.99 eV for N on Al (5−, spin 1/2), 8.79 eV for N on Al (4−), 7.40 eV for N on Ga (3−, spin 1/2), 2.53 eV for the N vacancy (−), 5.22 eV for Ga on N (2−), 7.96 eV for N on Al (3−, spin 1/2), 10.96 eV for Ga on N (4−), 6.12 eV for interstitial N (2−, spin 1/2), 9.22 eV for Ga on N (3−, spin 1/2), 12.89 eV for Al on N (4−), 10.88 eV for Al on N (3−, spin 1/2), 7.68 eV for N on Ga (2−), 7.82 eV for N on Al (2−), 8.65 eV for Al on N (2−), 4.59 eV for interstitial N (−), 5.43 eV for Ga on N (−, spin 1/2), 8.05 eV for N on Al (−, spin 1/2), 8.07 eV for N on Ga (−, spin 1/2) and 8.73 eV for Al on N (−, spin 1/2). Where a defect costs more at a greater charge, by these energies it never takes that charge with the Fermi level in the gap. Around the Al vacancy (3−), its 4 nearest N (at first 1.90 Å away) move about 0.25 Å outwards.", "HSE06 often falls short in a gap this wide. DD-RSH-CAM, a hybrid whose exact exchange follows the crystal's screening in r²SCAN, puts the band edges 4.3 eV apart, by our DFT code and without spin–orbit coupling. With its edges in place of HSE06's, the same defects would give a p-type limit of 0.73 eV and an n-type limit of −0.75 eV. In our tests on four oxides and nitrides, published n-type limits lay within about 0.2 eV of DD-RSH-CAM's, and three p-type ones between the two hybrids'.", "N on Ga (4+), N on Ga (3+), N on Al (4+), N on Al (3+) and Ga on N (5+) are left out, since each doesn't hold that charge here, and takes electrons from the valence band or from distant atoms. Ga on Al (2−) and Ga on Al (−) are left out, since each doesn't hold that charge here, and gives electrons to the conduction band or to distant atoms. Whether a defect holds a charge was tested only in PBEsol or r²SCAN, so a state that is left out might be held with the Fermi level between r²SCAN's band edge and HSE06's. Both limits lie beyond r²SCAN's own band edges, so such a state could pin the Fermi level sooner. One of the runs for N on Ga (2+) gave no usable energy, so a cheaper form may have been missed. Far inside a band, a charge state that wasn't calculated can form first. So may one that the defect doesn't hold at the band's edge. Such a limit can therefore be too hopeful, by up to about 1 eV.", "The remaining notes are on the crystal's structure and ground state.", "An estimate puts this formula's other structure higher. It rests on a stored DFT result in our DFT code's r²SCAN."]}, "run_times": {"this_property": ["Our DFT code, r²SCAN single point (8 atoms, 90 k-points): 5 s on 4 vCPUs (AMD EPYC 9R45).", "Our DFT code, HSE06 single point with band energies (8 atoms, 108 k-points, bands at 1 k-point): 26 s on 16 vCPUs (Intel Xeon).", "Our DFT code, r²SCAN single point with band energies (8 atoms, 216 k-points, bands at 4 k-points): 6 s on 4 vCPUs (AMD EPYC 9R45).", "Our DFT code, r²SCAN DFPT Γ-point phonons, permittivity and Born charges with their ground state (8 atoms, 168 k-points, further k-points of its own for the field's response): 50 s on 4 vCPUs (Intel Xeon Platinum 8488C).", "pydefect, finite-size charge corrections, 233 runs: 2 to 4 s each on 4 vCPUs (Intel Xeon), summing to 8.1 min.", "Our DFT code, r²SCAN DFPT permittivity and Born charges with their ground state (8 atoms, 168 k-points, further k-points of its own for the field's response): 1.9 min on 4 vCPUs (AMD EPYC 7571).", "Our DFT code, RPA@r²SCAN dielectric matrix at one q-point with its ground state (8 atoms, 4 k-points, 799 empty bands, 150 eV screening cutoff): 26 s on 4 vCPUs (Intel Xeon).", "Our DFT code, DD-RSH-CAM single point (8 atoms, 108 k-points): 16 s on 16 vCPUs (AMD EPYC).", "Our DFT code, DD-RSH-CAM's screened stand-in single point with band energies (8 atoms, 108 k-points, bands at 1 k-point): 38 s on 16 vCPUs (AMD EPYC).", "Its runs, timed or not, include those on the perfect crystal, and any on an element, but not those behind its hull of competing phases."]}}